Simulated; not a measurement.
{"formula": "K3Sb7O9S3", "space_group": "P6_3", "property": "band gap", "method": {"name": "HSE06, without phonons or spin–orbit coupling, but for the values that name the coupling", "program": "dft", "known_error": "In our tests on 150 semiconductors to which it gave 1 to 4 eV, HSE06 missed the measured gap by 0.3 eV on average, and was up to about 1 eV too narrow in ionic ones."}, "notes": ["HSE06's band edges were sought on its k-mesh, at points where the ground state's bands lie at or near their edges, and where its own levels pointed to a narrower gap. So a place that symmetry doesn't fix is usually taken from those bands, and is only rough.", "The change that spin–orbit coupling makes to the gap is from HSE06 made self-consistent with it.", "Coordinates of k are in the reciprocal axes of the conventional cell."], "structure": {"cell": {"a": 14.455, "c": 5.636}, "sites": [["K", "6c", 0.1046, 0.2934, 0], ["Sb", "2b", "1/3", "2/3", 0.8864], ["Sb", "6c", 0.0184, 0.4012, 0.5047], ["Sb", "6c", 0.1625, 0.7182, 0.4957], ["O", "6c", 0.0604, 0.7048, 0.7516], ["O", "6c", 0.0622, 0.7113, 0.2496], ["O", "6c", 0.1249, 0.35, 0.512], ["S", "6c", 0.1659, 0.5343, 0.0634]], "relaxed_in": "r²SCAN", "starting_structure": "a calculated one from the Materials Project"}, "values": {"band_gap_eV": 2.54, "gap_type": "indirect", "valence_top_at": "near k = (0, 0, 0.37)", "conduction_bottom_at": "near k = (0, 0, 0.14)", "least_direct_gap_eV": 2.68, "least_direct_gap_at": "near k = (0, 0, 0.21)", "band_gap_with_spin_orbit_eV": 2.49, "least_direct_gap_with_spin_orbit_eV": 2.63}, "measured": ["Measured: optical gap 2.25 eV (cetineite, single crystal, 298 K, photoconductivity onset).", "Measured: optical gap 2.29 eV (cetineite, single crystal, 298 K, optical absorption threshold)."], "ground_state": {"method": "r²SCAN", "program": "dft", "energy_above_hull_meV_per_atom": 3, "band_gap_eV": 2.11, "band_gap_with_spin_orbit_eV": 2.06, "magnetic_order": "none"}, "notes_on_the_results": {"notes": ["At their nearest, the two edges' k-points lie 0.26 Å⁻¹ apart."]}, "run_times": {"this_property": ["HSE06 single point with band energies, 2 runs (44 atoms, 12 k-points): 72 s (bands at 3 k-points) and 2.1 min (bands at 7 k-points) on 32 vCPUs (AMD EPYC).", "HSE06+SOC single point with band energies (44 atoms, 12 k-points, bands at 3 k-points): 14 min on 32 vCPUs (AMD EPYC).", "Together these used 9.3 vCPU-hours."]}}